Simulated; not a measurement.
{"material": "amorphous Zr₇₆Al₂₄ oxide", "family": "amorphous high-κ oxides", "design": {"base": "Zr", "second": "Al", "second_percent": 24, "third": null, "third_percent": 0, "fourth": null, "fourth_percent": 0, "nitrogen": 0}, "nominal_atomic_percent": {"Al": 8.33, "O": 65.28, "Zr": 26.39}, "method": "One cell of this glass, which learned potentials quenched from the melt and DFT then relaxed. One cell's values scatter about the glass's. Springs kept the hot anions from pairing. So fast a quench leaves more disorder than a real glass has, and the composition may really crystallise or unmix. VASP then calculated the cells in r²SCAN+rVV10 at one k-point, without spin. A cell counts as relaxed if no force is over 0.15 eV/Å. A learned potential proposes how the ions follow a strain or a field, and directions in which it slides are pinned. That can leave one cell's modulus a fifth too high. The moduli are Voigt's averages, an upper bound. Neighbours are counted within 1.32 times the cation's usual distance to its three nearest anions, and their means are over the cations. The mean bond length averages each kind of bond's median. The formation energy is from the elements' crystals and molecules, whose runs had their own cutoff and k-meshes, with no correction. The electrons' responses are plain r²SCAN's. The spectrum is of independent electrons on a finer mesh, with the empty bands raised by HSE06's shift. Tauc's line is fitted where α is 30,000 to 200,000 per cm, and no gap is given where it ends well below the cells' lowest transitions. The index is at 633 nm, from ε∞ in a finite field, with that spectrum's dispersion.", "check_against_measurements": {"summary": "Against measurements on dense films and bulk glasses of oxides and oxynitrides, this method's mean error, and its root-mean-square error in a change, were: density 1% low and 5% (45 cases); Young's modulus 18% low and 21% (29 cases); index 1% high and 3% (34 cases); dielectric constant κ 3% low and 37% (76 cases); Tauc gap 13% low and 23% (31 cases, and 1 with no value). Over amorphous materials of all sorts, they were 1% high and 2% for 50 bond lengths, and 1% high and 13% for 53 coordination numbers. No formation energy or thermal conductivity was compared.", "properties": {"density": {"bar": "met", "least_change_taken_as_resolved": "12%"}, "Young's modulus": {"bar": "missed, with an error in a change of 21% (23% among films), against a bar of 11% and 64% for predicting no change", "least_change_taken_as_resolved": "26%"}, "refractive index": {"bar": "missed, with an error in a change of 4.1% among films, against a bar of 3.5% and 19% for predicting no change", "least_change_taken_as_resolved": "7%"}, "dielectric constant κ": {"bar": "missed, with an error in a change of 37% (45% among films), against a bar of 15% and 90% for predicting no change", "least_change_taken_as_resolved": "57%"}, "Tauc gap": {"bar": "missed, with an error in a change of 23%, against a bar of 9% and 39% for predicting no change", "least_change_taken_as_resolved": "26%"}, "mean bond length": {"bar": "missed, with an error in a change of 2.7% among films, against a bar of 2% and 22% for predicting no change", "least_change_taken_as_resolved": "4%"}, "mean coordination number": {"bar": "missed, with an error in a change of 13% (15% among films), against a bar of 10% and 69% for predicting no change", "least_change_taken_as_resolved": "17%"}}}, "known_limit": "In the comparison with measurements, five of nine films with much La or Zr had a calculated κ of 1.6 to 1.8 times the measured one, though two of LaLuO₃ had a third too little. So a rise in κ that comes from adding either may not be real.", "atoms_in_the_cell": {"Al": 8, "O": 64, "Zr": 26}, "density_g_per_cm3": 5.124, "youngs_modulus_gpa": 127.019, "mean_coordination": 6.059, "mean_bond_length_angstrom": 2.078, "formation_energy_ev_per_atom": -3.57, "static_dielectric_constant": 20.334, "refractive_index": 2.101, "tauc_gap_ev": 5.278, "bulk_modulus_gpa": 123.803, "shear_modulus_gpa": 47.787, "electronic_dielectric_constant": 4.275, "hse06_gap_between_levels_at_gamma_ev": 5.12, "failures": [], "structure_from_the_learned_potential": {"cubic_cell_side_angstrom": 10.547, "positions_angstrom": {"Al": [[3.628, 1.665, 6.832], [8.694, 0.772, 8.943], [9.921, 2.0, 4.282], [7.325, 8.782, 10.132], [4.592, 4.083, 5.464], [3.692, 4.131, 8.962], [10.092, 8.632, 8.541], [9.755, 8.087, 1.024]], "O": [[7.401, 2.578, 2.154], [6.543, 7.739, 8.746], [10.285, 1.237, 8.361], [1.451, 0.333, 10.377], [0.401, 9.007, 2.114], [8.38, 1.576, 10.505], [7.802, 10.03, 3.774], [5.027, 5.464, 8.623], [6.159, 10.172, 9.653], [0.443, 4.191, 9.866], [6.127, 4.958, 1.046], [10.447, 4.917, 5.915], [2.215, 4.611, 2.506], [9.88, 6.848, 8.267], [3.894, 8.03, 8.627], [7.731, 6.218, 6.481], [10.203, 3.613, 3.413], [5.382, 0.966, 6.97], [4.094, 6.572, 1.858], [2.459, 0.733, 3.046], [6.298, 3.591, 5.927], [0.427, 6.232, 0.998], [2.894, 0.117, 6.251], [8.368, 7.179, 0.017], [0.98, 9.392, 7.88], [6.042, 7.88, 0.76], [3.624, 9.594, 0.718], [8.433, 2.471, 5.024], [8.416, 9.49, 0.965], [6.245, 7.601, 3.37], [0.734, 6.179, 3.77], [9.01, 7.94, 5.23], [0.939, 9.668, 4.899], [3.589, 4.913, 0.018], [7.745, 5.416, 3.747], [9.057, 7.421, 2.624], [4.304, 3.276, 7.492], [2.498, 7.249, 10.507], [9.467, 0.291, 5.592], [5.07, 4.023, 3.669], [6.888, 9.311, 6.404], [4.667, 8.273, 6.208], [5.186, 5.902, 5.691], [0.852, 2.201, 5.18], [7.67, 4.256, 8.865], [4.268, 2.294, 1.669], [0.308, 8.321, 10.097], [9.843, 0.819, 2.925], [2.195, 7.463, 6.089], [5.721, 0.122, 1.731], [5.836, 2.497, 9.812], [2.978, 4.864, 5.648], [8.751, 4.728, 1.159], [8.638, 9.532, 8.871], [6.271, 1.49, 4.179], [1.979, 2.009, 7.562], [3.73, 0.07, 8.828], [2.409, 5.372, 8.318], [3.767, 2.421, 5.159], [4.592, 9.899, 4.016], [0.676, 2.357, 1.075], [3.153, 2.554, 9.79], [7.742, 1.453, 7.615], [2.873, 8.286, 3.174]], "Zr": [[4.607, 0.926, 10.499], [6.364, 2.903, 7.802], [4.585, 6.725, 10.17], [1.318, 4.215, 4.805], [0.926, 6.1, 9.482], [2.347, 9.192, 9.621], [1.192, 2.221, 9.487], [9.736, 9.3, 3.968], [6.473, 7.479, 5.399], [7.682, 0.507, 2.027], [4.202, 4.324, 1.831], [4.349, 1.349, 3.533], [7.379, 0.59, 5.649], [0.127, 4.216, 1.556], [3.64, 6.492, 6.917], [1.045, 0.447, 1.83], [0.813, 0.56, 6.596], [9.445, 6.111, 4.686], [5.317, 9.542, 7.854], [7.383, 6.514, 1.877], [7.47, 3.416, 0.279], [4.754, 8.746, 2.324], [2.864, 9.043, 5.082], [2.035, 6.761, 2.206], [7.883, 6.241, 8.415], [7.094, 3.484, 3.988]]}}, "structure_relaxed_by_dft": {"cubic_cell_side_angstrom": 10.538, "positions_angstrom": {"Al": [[3.627, 1.672, 6.826], [8.678, 0.772, 8.931], [9.907, 1.969, 4.288], [7.323, 8.778, 10.129], [4.591, 4.088, 5.456], [3.695, 4.13, 8.953], [10.083, 8.621, 8.518], [9.762, 8.044, 1.017]], "O": [[7.376, 2.57, 2.144], [6.523, 7.743, 8.748], [10.276, 1.228, 8.355], [1.46, 0.338, 10.363], [0.43, 8.97, 2.098], [8.367, 1.575, 10.492], [7.794, 10.01, 3.772], [5.05, 5.457, 8.622], [6.165, 10.173, 9.652], [0.439, 4.195, 9.877], [6.12, 4.973, 1.042], [10.456, 4.876, 5.925], [2.202, 4.614, 2.494], [9.862, 6.837, 8.256], [3.885, 8.025, 8.62], [7.719, 6.214, 6.486], [10.179, 3.592, 3.415], [5.376, 0.976, 6.972], [4.082, 6.573, 1.848], [2.461, 0.705, 3.067], [6.292, 3.588, 5.913], [0.392, 6.252, 0.999], [2.894, 0.127, 6.247], [8.362, 7.17, 0.015], [0.983, 9.377, 7.865], [6.043, 7.884, 0.762], [3.613, 9.589, 0.719], [8.422, 2.476, 5.021], [8.421, 9.477, 0.964], [6.231, 7.593, 3.363], [0.72, 6.157, 3.766], [9.024, 7.934, 5.246], [0.937, 9.647, 4.889], [3.594, 4.907, 0.013], [7.735, 5.424, 3.766], [9.046, 7.429, 2.632], [4.301, 3.285, 7.478], [2.494, 7.233, 10.502], [9.472, 0.322, 5.551], [5.064, 4.021, 3.662], [6.886, 9.307, 6.404], [4.664, 8.267, 6.205], [5.18, 5.898, 5.682], [0.867, 2.179, 5.154], [7.677, 4.244, 8.859], [4.253, 2.296, 1.665], [0.311, 8.308, 10.073], [9.828, 0.804, 2.905], [2.19, 7.459, 6.071], [5.712, 0.13, 1.744], [5.822, 2.51, 9.803], [2.974, 4.862, 5.654], [8.734, 4.728, 1.179], [8.632, 9.522, 8.865], [6.261, 1.491, 4.182], [1.975, 2.016, 7.55], [3.728, 0.074, 8.817], [2.415, 5.371, 8.319], [3.754, 2.428, 5.151], [4.601, 9.895, 4.022], [0.681, 2.352, 1.082], [3.147, 2.554, 9.772], [7.739, 1.455, 7.604], [2.876, 8.284, 3.176]], "Zr": [[4.598, 0.931, 10.493], [6.358, 2.908, 7.793], [4.593, 6.727, 10.165], [1.335, 4.184, 4.791], [0.919, 6.096, 9.469], [2.343, 9.178, 9.606], [1.184, 2.226, 9.475], [9.734, 9.265, 3.947], [6.472, 7.477, 5.391], [7.686, 0.505, 2.026], [4.19, 4.334, 1.83], [4.344, 1.351, 3.524], [7.376, 0.591, 5.639], [0.123, 4.215, 1.568], [3.63, 6.49, 6.906], [1.054, 0.442, 1.824], [0.815, 0.567, 6.587], [9.447, 6.089, 4.72], [5.314, 9.532, 7.851], [7.377, 6.504, 1.885], [7.459, 3.419, 0.278], [4.753, 8.745, 2.323], [2.867, 9.05, 5.075], [2.015, 6.783, 2.2], [7.863, 6.231, 8.421], [7.09, 3.486, 3.982]]}}, "run_times": ["melt and quench on the learned potential PET-MAD-S 1.6 (with VASP's single points, to correct its pressure), 6 runs (98 atoms): 3,618 to 10,490 s each on 4 vCPUs (AMD EPYC, Intel Xeon).", "r²SCAN+rVV10 relaxation in VASP, 6 runs (98 atoms): 226 to 1,088 s each on 16 vCPUs (AMD EPYC, Intel Xeon).", "r²SCAN response to a field in VASP, 4 runs (98 atoms): 943 to 1,589 s each on 16 vCPUs (AMD EPYC, Intel Xeon).", "r²SCAN+rVV10 force constants in VASP, 4 runs (98 atoms): 369 to 533 s each on 16 vCPUs (Intel Xeon).", "r²SCAN+rVV10 elastic constants in VASP, 6 runs (98 atoms): 592 to 1,111 s each on 16 vCPUs (AMD EPYC, Intel Xeon).", "HSE06 levels in VASP, 4 runs (98 atoms): 139 to 273 s each on 16 vCPUs (AMD EPYC, Intel Xeon).", "r²SCAN optical spectrum in VASP, 4 runs (98 atoms): 557 to 1,807 s each on 16 vCPUs (AMD EPYC, Intel Xeon)."]}